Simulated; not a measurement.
{"formula": "Tm5In3", "space_group": "P6_3/mcm", "property": "electron–phonon coupling and superconductivity", "method": {"name": "An attempt at harmonic phonons and their coupling to the electrons by linear response in r²SCAN, without spin–orbit coupling", "program": "our DFT code", "known_error": "In our tests, several metals that have been made had an imaginary phonon in PBEsol, and of the 48 that didn't, three had one in r²SCAN."}, "notes": ["The remaining notes are on the crystal's structure and ground state.", "A real form can lie above another if it is made at high pressure or temperature. DFT can also misrank two forms, as r²SCAN puts rutile above anatase, and hcp Co above bcc.", "Tm is calculated as trivalent, with its 4f electrons held in the core, so their moment and levels are left out. Its PAW file is pslibrary's, regenerated with an added f projector that was set by agreement with VASP."], "values": {"electron_phonon_coupling_lambda": null, "superconducting_temperature_without_4f_moments_K": null}, "structure": {"cell": {"a": 8.89, "c": 6.449}, "sites": [["Tm", "4d", "1/3", "2/3", 0], ["Tm", "6g", 0.2374, 0, 0.25], ["In", "6g", 0.5987, 0, 0.25]], "relaxed_in": "r²SCAN", "starting_structure": "a calculated one from the Materials Project"}, "ground_state": {"method": "r²SCAN", "program": "our DFT code", "energy_above_hull_meV_per_atom": 14, "magnetic_order_without_4f_moments": "none"}, "notes_on_the_results": {"notes": ["No value is given. In r²SCAN it has an imaginary harmonic phonon, of 4.0i meV at Γ. The crystal may distort, or be held by its atoms' own motion, or the functional may be wrong. A mode this small can also come from too few k-points. Over the two modes of that frequency, In has 61% of the atoms' mean square displacement and Tm 39%. That displacement is 61% along c and 39% in the plane of a and b. Of the mean square motion between In and its nearest neighbours (Tm), 1% is along the bonds and the rest across them.", "The remaining notes are on the crystal's structure and ground state.", "Another structure of this formula, one built by analogy with a form of Ho₅In₃, in space group I4/mcm, lies 12 meV per atom below the crystal."]}, "run_times": {"this_property": ["Our DFT code, r²SCAN single point (16 atoms, 36 k-points): 18 s on 4 vCPUs (Intel Xeon).", "Our DFT code, r²SCAN single point (16 atoms, 288 k-points): 8 s on 16 vCPUs (AMD EPYC).", "Our DFT code, r²SCAN relaxation (16 atoms, 150 k-points, 2 steps): 9 s on 16 vCPUs (AMD EPYC).", "Our DFT code, r²SCAN DFPT electron–phonon coupling with its ground state, Boltzmann resistivity and Eliashberg equations, stopped early after an imaginary phonon (16 atoms, 6×6×6 k-mesh, 2×2×2 q-mesh): 15 min on 60 vCPUs (Intel Xeon).", "Together these used 15 vCPU-hours."]}}